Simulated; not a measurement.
{"material": "amorphous Hf₆₇Y₃₃ oxide", "family": "amorphous high-κ oxides", "design": {"base": "Hf", "second": "Y", "second_percent": 33, "third": null, "third_percent": 0, "fourth": null, "fourth_percent": 0, "nitrogen": 0}, "nominal_atomic_percent": {"Hf": 23.63, "O": 64.73, "Y": 11.64}, "method": "One cell of this glass, which learned potentials quenched from the melt and DFT then relaxed. One cell's values scatter about the glass's. Springs kept the hot anions from pairing. So fast a quench leaves more disorder than a real glass has, and the composition may really crystallise or unmix. VASP then calculated the cells in r²SCAN+rVV10 at one k-point, without spin. A cell counts as relaxed if no force is over 0.15 eV/Å. A learned potential proposes how the ions follow a strain or a field, and directions in which it slides are pinned. That can leave one cell's modulus a fifth too high. The moduli are Voigt's averages, an upper bound. Neighbours are counted within 1.32 times the cation's usual distance to its three nearest anions, and their means are over the cations. The mean bond length averages each kind of bond's median. The formation energy is from the elements' crystals and molecules, whose runs had their own cutoff and k-meshes, with no correction. The electrons' responses are plain r²SCAN's. The spectrum is of independent electrons on a finer mesh, with the empty bands raised by HSE06's shift. Tauc's line is fitted where α is 30,000 to 200,000 per cm, and no gap is given where it ends well below the cells' lowest transitions. The index is at 633 nm, from ε∞ in a finite field, with that spectrum's dispersion.", "check_against_measurements": {"summary": "Against measurements on dense films and bulk glasses of oxides and oxynitrides, this method's mean error, and its root-mean-square error in a change, were: density 1% low and 5% (45 cases); Young's modulus 18% low and 21% (29 cases); index 1% high and 3% (34 cases); dielectric constant κ 3% low and 37% (76 cases); Tauc gap 13% low and 23% (31 cases, and 1 with no value). Over amorphous materials of all sorts, they were 1% high and 2% for 50 bond lengths, and 1% high and 13% for 53 coordination numbers. No formation energy or thermal conductivity was compared.", "properties": {"density": {"bar": "met", "least_change_taken_as_resolved": "12%"}, "Young's modulus": {"bar": "missed, with an error in a change of 21% (23% among films), against a bar of 11% and 64% for predicting no change", "least_change_taken_as_resolved": "26%"}, "refractive index": {"bar": "missed, with an error in a change of 4.1% among films, against a bar of 3.5% and 19% for predicting no change", "least_change_taken_as_resolved": "7%"}, "dielectric constant κ": {"bar": "missed, with an error in a change of 37% (45% among films), against a bar of 15% and 90% for predicting no change", "least_change_taken_as_resolved": "57%"}, "Tauc gap": {"bar": "missed, with an error in a change of 23%, against a bar of 9% and 39% for predicting no change", "least_change_taken_as_resolved": "26%"}, "mean bond length": {"bar": "missed, with an error in a change of 2.7% among films, against a bar of 2% and 22% for predicting no change", "least_change_taken_as_resolved": "4%"}, "mean coordination number": {"bar": "missed, with an error in a change of 13% (15% among films), against a bar of 10% and 69% for predicting no change", "least_change_taken_as_resolved": "17%"}}}, "atoms_in_the_cell": {"Hf": 24, "O": 66, "Y": 12}, "density_g_per_cm3": 8.149, "youngs_modulus_gpa": 136.405, "mean_coordination": 6.389, "mean_bond_length_angstrom": 2.18, "formation_energy_ev_per_atom": -3.781, "static_dielectric_constant": 18.755, "refractive_index": 2.064, "tauc_gap_ev": 5.388, "bulk_modulus_gpa": 116.539, "shear_modulus_gpa": 52.266, "electronic_dielectric_constant": 4.137, "hse06_gap_between_levels_at_gamma_ev": 5.204, "failures": [], "structure_from_the_learned_potential": {"cubic_cell_side_angstrom": 10.968, "positions_angstrom": {"Hf": [[8.812, 2.334, 0.262], [0.373, 5.188, 9.769], [1.48, 9.308, 4.459], [6.729, 8.544, 1.289], [6.546, 5.456, 4.343], [9.831, 0.307, 5.684], [6.092, 3.881, 7.169], [0.889, 7.68, 1.046], [3.538, 9.148, 7.305], [5.331, 8.443, 4.663], [2.706, 10.219, 10.304], [9.244, 7.852, 10.259], [3.94, 6.383, 9.939], [3.345, 5.941, 6.797], [9.383, 5.493, 1.65], [3.795, 6.486, 2.111], [6.15, 0.123, 6.551], [5.656, 0.377, 10.405], [0.595, 1.811, 9.844], [8.575, 5.981, 7.078], [7.242, 0.355, 2.996], [8.687, 10.91, 8.84], [1.049, 6.015, 4.033], [6.212, 8.458, 8.806]], "O": [[8.159, 4.988, 3.229], [5.808, 1.693, 2.706], [4.529, 9.641, 9.498], [9.737, 9.19, 8.803], [5.194, 4.825, 9.014], [1.641, 3.604, 10.446], [0.378, 7.678, 5.021], [7.846, 9.319, 2.749], [5.69, 7.309, 10.529], [9.86, 3.537, 1.59], [3.895, 0.112, 0.675], [2.585, 5.17, 2.979], [6.674, 5.736, 6.43], [2.445, 5.53, 8.789], [7.364, 3.738, 0.553], [2.037, 5.116, 5.563], [8.362, 1.196, 4.523], [10.118, 3.289, 9.745], [4.097, 5.116, 0.532], [10.393, 6.864, 2.749], [1.283, 2.829, 7.948], [4.499, 6.551, 5.109], [5.081, 8.075, 2.546], [10.045, 8.678, 0.915], [5.676, 8.929, 6.718], [7.05, 7.437, 4.421], [3.429, 9.298, 5.065], [6.416, 1.947, 7.178], [9.076, 4.467, 5.777], [4.912, 2.229, 10.338], [8.807, 1.116, 1.889], [5.948, 10.479, 4.524], [2.918, 7.406, 0.396], [6.332, 10.555, 1.17], [7.566, 9.126, 10.379], [5.233, 5.136, 2.842], [3.079, 1.747, 4.832], [4.071, 0.149, 7.042], [10.255, 10.044, 4.054], [2.289, 7.624, 6.698], [3.989, 3.901, 6.937], [0.846, 10.324, 6.158], [0.851, 1.564, 0.889], [10.505, 5.593, 7.922], [6.581, 10.51, 8.557], [4.433, 7.369, 8.155], [0.602, 5.592, 0.882], [3.332, 2.738, 2.325], [7.527, 1.228, 10.111], [1.344, 9.605, 0.578], [1.67, 10.652, 3.053], [2.366, 0.978, 9.319], [0.355, 7.307, 9.9], [10.748, 2.07, 5.474], [0.181, 4.322, 3.561], [9.397, 5.726, 10.501], [7.899, 6.888, 1.036], [7.762, 7.09, 8.739], [9.241, 7.681, 6.375], [2.003, 7.647, 2.887], [7.861, 4.277, 8.263], [9.982, 0.599, 10.419], [8.225, 10.58, 6.707], [5.879, 3.714, 5.092], [2.011, 9.352, 8.56], [10.026, 1.085, 7.827]], "Y": [[3.357, 3.266, 9.091], [5.266, 3.321, 1.337], [1.351, 3.558, 1.712], [3.661, 0.684, 2.888], [3.704, 3.732, 4.452], [7.12, 5.339, 10.077], [10.146, 3.288, 7.334], [2.069, 1.222, 6.598], [9.176, 8.114, 4.186], [0.284, 8.086, 7.517], [9.348, 3.192, 3.985], [10.738, 10.786, 1.678]]}}, "structure_relaxed_by_dft": {"cubic_cell_side_angstrom": 10.929, "positions_angstrom": {"Hf": [[8.791, 2.331, 0.264], [0.379, 5.161, 9.716], [1.479, 9.244, 4.436], [6.705, 8.524, 1.264], [6.547, 5.411, 4.339], [9.808, 0.269, 5.697], [6.071, 3.871, 7.163], [0.886, 7.643, 1.044], [3.529, 9.138, 7.268], [5.317, 8.414, 4.635], [2.692, 10.178, 10.274], [9.219, 7.823, 10.206], [3.917, 6.39, 9.897], [3.346, 5.927, 6.763], [9.343, 5.457, 1.626], [3.793, 6.47, 2.113], [6.148, 0.141, 6.51], [5.617, 0.39, 10.358], [0.581, 1.792, 9.787], [8.525, 5.975, 7.053], [7.221, 0.344, 2.989], [8.64, 10.85, 8.838], [1.035, 5.971, 4.025], [6.192, 8.447, 8.752]], "O": [[8.136, 4.946, 3.198], [5.808, 1.702, 2.686], [4.513, 9.612, 9.468], [9.723, 9.157, 8.761], [5.163, 4.834, 8.974], [1.626, 3.58, 10.402], [0.36, 7.622, 5.024], [7.834, 9.29, 2.731], [5.665, 7.324, 10.489], [9.855, 3.516, 1.579], [3.872, 0.146, 0.667], [2.573, 5.153, 2.956], [6.611, 5.73, 6.429], [2.424, 5.534, 8.755], [7.359, 3.745, 0.572], [2.039, 5.09, 5.545], [8.307, 1.144, 4.56], [10.063, 3.273, 9.709], [4.105, 5.123, 0.529], [10.363, 6.811, 2.739], [1.242, 2.856, 7.922], [4.477, 6.53, 5.068], [5.063, 8.071, 2.53], [10.001, 8.622, 0.924], [5.663, 8.912, 6.689], [7.031, 7.394, 4.397], [3.43, 9.278, 5.038], [6.462, 1.948, 7.161], [8.97, 4.444, 5.73], [4.89, 2.246, 10.283], [8.797, 1.158, 1.94], [5.909, 10.447, 4.486], [2.904, 7.4, 0.401], [6.29, 10.518, 1.171], [7.564, 9.129, 10.318], [5.225, 5.128, 2.84], [3.065, 1.729, 4.81], [4.076, 0.171, 7.01], [10.247, 9.991, 4.046], [2.299, 7.61, 6.633], [3.967, 3.875, 6.916], [0.859, 10.269, 6.156], [0.851, 1.543, 0.873], [10.45, 5.58, 7.874], [6.535, 10.499, 8.524], [4.421, 7.351, 8.113], [0.597, 5.563, 0.863], [3.334, 2.727, 2.328], [7.484, 1.228, 10.105], [1.329, 9.567, 0.583], [1.676, 10.605, 3.043], [2.35, 0.97, 9.247], [0.358, 7.277, 9.861], [10.704, 2.039, 5.462], [0.19, 4.264, 3.573], [9.364, 5.704, 10.449], [7.855, 6.858, 1.008], [7.738, 7.071, 8.712], [9.183, 7.677, 6.351], [1.996, 7.63, 2.896], [7.839, 4.277, 8.246], [9.925, 0.586, 10.404], [8.197, 10.512, 6.721], [5.86, 3.684, 5.087], [2.012, 9.289, 8.544], [10.004, 1.066, 7.826]], "Y": [[3.334, 3.264, 9.057], [5.249, 3.32, 1.337], [1.355, 3.531, 1.705], [3.671, 0.663, 2.893], [3.691, 3.715, 4.436], [7.079, 5.339, 10.064], [10.052, 3.273, 7.306], [2.035, 1.242, 6.575], [9.145, 8.066, 4.157], [0.292, 8.039, 7.479], [9.308, 3.123, 3.933], [10.699, 10.743, 1.689]]}}, "run_times": ["melt and quench on the learned potential PET-MAD-S 1.6 (with VASP's single points, to correct its pressure), 5 runs (102 atoms): 7,553 to 11,276 s each on 4 vCPUs (AMD EPYC).", "r²SCAN+rVV10 relaxation in VASP, 6 runs (102 atoms): 364 to 629 s each on 16 vCPUs (AMD EPYC, Intel Xeon).", "r²SCAN response to a field in VASP, 4 runs (102 atoms): 1,213 to 3,642 s each on 16 vCPUs (AMD EPYC, Intel Xeon).", "r²SCAN+rVV10 force constants in VASP, 4 runs (102 atoms): 538 to 817 s each on 16 vCPUs (AMD EPYC, Intel Xeon).", "r²SCAN+rVV10 elastic constants in VASP, 5 runs (102 atoms): 798 to 1,591 s each on 16 vCPUs (AMD EPYC, Intel Xeon).", "HSE06 levels in VASP, 4 runs (102 atoms): 257 to 813 s each on 16 vCPUs (AMD EPYC).", "r²SCAN optical spectrum in VASP, 4 runs (102 atoms): 841 to 1,230 s each on 16 vCPUs (AMD EPYC).", "melt and quench on the learned potential PET-MAD-S 1.6 (102 atoms): 3,647 s on 4 vCPUs (Intel Xeon).", "r²SCAN+rVV10 elastic constants in VASP, with no result: 1,536 s on 16 vCPUs (Intel Xeon)."]}